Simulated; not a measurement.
{"property": "XPS core-level shifts at a defect", "host": "zinc-blende ZnSe", "formula": "ZnSe", "space_group": "F-43m", "defect": "a vacancy of Se next to an interstitial H", "symbol": "v_Se–H_i(+1)", "charge": 1, "series": ["Core-level shifts of the host's atoms around an interstitial guest next to a vacancy of Se in zinc-blende ZnSe"], "method": "Every value is calculated by DFT, and not measured, in the plane-wave PAW program VASP 6.6.1. The cell has 216 sites, on a lattice from r²SCAN in our DFT code, with one mean-value k-point, a cutoff of 320 eV, a finer grid for the density than usual and the PAW files H, Se_GW and Zn. The start is the lowest state of this charge in an earlier search of many sites, shapes and spins, in r²SCAN and HSE06. Its relaxation is in the meta-GGA r²SCAN, as a closed shell. That state's bonds, charges and core levels are used to choose at most three atoms, within 5.5 Å of the defect. On that structure, r²SCAN, the screened hybrid HSE06 and the GGA PBEsol give each one's binding energy as the difference of two total energies (ΔSCF), without and with a whole core hole. Its electron leaves the cell, the valence electrons relax, and the atoms and the other core electrons are held. The hole has no spin, and there is no spin–orbit coupling. Such an energy holds a constant of the PAW file, so only its shift is given, from a reference in the same supercell. Our own code aligns each cell with the perfect one by its far atoms' core levels, and takes out the potential of a charged defect's images, as Kumagai and Oba's point charges (Phys. Rev. B 89, 195205) in the crystal's calculated static permittivity. Bader charges are from critic2, with the smooth valence density summed in the whole density's basins, so they can differ from all-electron ones. The warm-ups start from neutral atoms' density, which in a charged cell draws a harmless warning from VASP's mixer (BRMIX).", "definitions": "A positive shift is to a higher binding energy. It's that between two peaks of one sample, with one Fermi level, in the limit of few defects. A defect that moves the Fermi level also moves all the peaks together, which isn't counted. A charged defect's own potential is counted, with no screening by free carriers or by a nearby defect of the other sign. The initial-state part is from the Kohn–Sham core level in the ground state, and the screening part is the rest, which is negative where the electrons screen the hole better than at the reference. The final state is the one that an SCF with a closed shell reached, and there are no satellites, widths or intensities. Few atoms lie beside a dilute defect, so a shift doesn't show that its peak could be seen. A small v is a vacancy.", "lab_check": "This method missed its lab check, whose mark was a mean miss of 25%. On 36 shifts of a host's atom with one or two known bonds changed, r²SCAN's mean miss was 0.63 eV, or 56% of the measured shifts' mean size (59% in HSE06 and 52% in PBEsol). Of the 34 that were measured at 0.3 eV or more, it gave 33 the right sign and 1 almost no shift, but it gave the smaller shift of Si–H in silicon the wrong sign. All are lines of O, C, Si, Ge or As, so no metal's line was checked, and none was measured at a lone defect in a bulk crystal. They are of the same bond at a surface, at an interface or in a film, where its strain, screening and charge differ. Our shift was too large in 13 of the 14 where our defect was charged (mostly O–H), and too small in 15 of the 22 where it was neutral. On 6 shifts between two forms of a guest, mostly in heavily doped or implanted samples, r²SCAN's mean miss was 2.55 eV (89%), with every sign right. Most of that miss is from two shifts in SiO₂ between forms of opposite charge, which it made about 2.5 times too large.", "known_error": "In our tests in r²SCAN, a cell about twice as large moved 35 shifts at 16 charged defects by a mean 0.02 eV (1.5% of their mean size) and at most 0.08, and 12 shifts at 6 neutral ones by a mean 0.04 eV (6%) and at most 0.15, at a deep defect in silicon. A cutoff of 600 eV with harder PAW files for the light elements moved 20 shifts by a mean 0.01 eV (0.7%). Like atoms' core levels in the perfect cells differ by up to 0.04 eV, and mostly by under 0.01, so a shift of under 0.1 eV means little. Searching 61 defects again, with three times the random moves, found a lower state at 7 of their 183 stable charges (4%).", "notes": ["H has no core level."], "lines": [{"line": "Zn 2p", "atom": "Zn2", "which": "the Zn whose bonds the defect changes most, or one of several such, which is on or near a site of its own, 1.8 Å from the nearest part of the defect", "neighbours_in_r²SCAN": "1 H at 1.78 Å and 3 Se at 2.45 to 2.55 Å", "Bader_charge_in_r²SCAN_e": 0.81, "against": "the line of Zn in the perfect crystal", "shift_eV": {"r²SCAN": 0.5, "HSE06": 0.54, "PBEsol": 0.45}, "agreement_between_methods": "The three methods agree on the sign. They span 0.09 eV, or 18% of their mean size.", "parts_in_r²SCAN_eV": {"initial_state": 0.47, "screening": 0.03}, "alignment_and_images_included_in_r²SCAN_eV": 0.2, "reference_sites_in_r²SCAN": [{"neighbours": "4 Se at 2.45 Å", "Bader_charge_e": 0.8}]}, {"line": "Se 3d", "atom": "Se16", "which": "of the Se at and around the defect, the one with the largest initial-state shift, which is on or near a site of its own, 4.0 Å from the nearest part of the defect", "neighbours_in_r²SCAN": "4 Zn at 2.37 to 2.49 Å", "Bader_charge_in_r²SCAN_e": -0.79, "against": "the line of Se in the perfect crystal", "shift_eV": {"r²SCAN": 0.48, "HSE06": 0.5, "PBEsol": 0.45}, "agreement_between_methods": "The three methods agree on the sign. They span 0.05 eV, or 10% of their mean size.", "parts_in_r²SCAN_eV": {"initial_state": 0.48, "screening": 0.0}, "alignment_and_images_included_in_r²SCAN_eV": 0.19, "reference_sites_in_r²SCAN": [{"neighbours": "4 Zn at 2.45 Å", "Bader_charge_e": -0.8}]}, {"line": "Zn 2p", "atom": "Zn4", "which": "of the Zn at and around the defect, the one with the largest initial-state shift, which is on or near a site of its own, 3.0 Å from the nearest part of the defect", "neighbours_in_r²SCAN": "3 Se at 2.37 Å", "Bader_charge_in_r²SCAN_e": 0.77, "against": "the line of Zn in the perfect crystal", "shift_eV": {"r²SCAN": 0.91, "HSE06": 0.94, "PBEsol": 0.83}, "agreement_between_methods": "The three methods agree on the sign. They span 0.11 eV, or 12% of their mean size.", "parts_in_r²SCAN_eV": {"initial_state": 0.86, "screening": 0.05}, "alignment_and_images_included_in_r²SCAN_eV": 0.2, "reference_sites_in_r²SCAN": [{"neighbours": "4 Se at 2.45 Å", "Bader_charge_e": 0.8}]}], "structure_in_r²SCAN": {"shape": "One H lies between the sites, with 2 Zn at 1.78 Å. A 4-fold site of Se is empty, 0.83 Å from the H.", "largest_force_eV_per_Å": 0.03, "triplet_above_the_closed_shell_at_this_structure_and_k_point_eV": 2.41, "nearest_and_most_shifted_atoms": {"columns": "atom, x, y and z (Å from the defect's middle), Bader charge (e), and initial-state shift (eV; Se 3d and Zn 2p) from its own site in the perfect crystal, or for one of the defect's own atoms from its reference", "rows": ["H1 -0.002 0.001 0.413 -0.43 –", "Zn2 1.175 -1.172 1.044 +0.81 +0.47", "Zn3 -1.178 1.177 1.047 +0.81 +0.47", "Zn4 1.750 1.744 -2.158 +0.77 +0.86", "Zn5 -1.745 -1.747 -2.158 +0.77 +0.85", "Se6 0.030 2.808 2.420 -0.80 +0.27", "Se7 -0.026 -2.807 2.420 -0.80 +0.26", "Se8 -2.807 -0.030 2.423 -0.80 +0.26", "Se9 2.809 0.028 2.419 -0.80 +0.27", "Se10 2.676 -2.675 -0.360 -0.80 +0.34", "Se11 -2.674 2.676 -0.361 -0.80 +0.34", "Zn12 1.446 1.443 3.880 +0.80 +0.21", "Zn13 -1.440 -1.445 3.884 +0.80 +0.21", "Se14 -2.855 -2.857 -0.382 -0.79 +0.46", "Se15 2.859 2.857 -0.382 -0.79 +0.46", "Se16 -2.848 0.026 -3.280 -0.79 +0.48", "Se17 0.028 -2.851 -3.279 -0.79 +0.48", "Se18 -0.022 2.852 -3.279 -0.79 +0.48", "Se19 2.855 -0.027 -3.280 -0.79 +0.48"]}, "primitive_cell_Å": ["2.8333 -2.8333 0.0000", "-2.8333 0.0000 -2.8333", "2.8333 2.8333 0.0000"], "supercell_matrix": [[-3, 0, 3], [-3, 0, -3], [-3, -6, -3]], "nearest_image_Å": 17}, "run_times": ["r²SCAN relaxation in VASP, with core levels and a triplet's single point (216 atoms): 2,071 s on 16 vCPUs (AMD EPYC).", "r²SCAN relaxation of the perfect cell in VASP, with core levels (216 atoms): 1,270 s on 16 vCPUs (AMD EPYC).", "r²SCAN single point in VASP, and its Bader charges in critic2, 2 runs (216 atoms): 962 to 1,315 s each on 16 vCPUs (AMD EPYC).", "r²SCAN single points without a core hole and with each, in VASP, from a semilocal warm-up, 3 runs (216 atoms): 1,303 to 2,623 s each on 16 vCPUs (Intel Xeon).", "HSE06 single point without a core hole, in VASP, from a semilocal warm-up, 2 runs (216 atoms): 5,753 to 6,090 s each on 16 vCPUs (AMD EPYC, Intel Xeon).", "HSE06 single point with a core hole, in VASP, from a semilocal warm-up, 5 runs (216 atoms): 5,080 to 6,619 s each on 16 vCPUs (AMD EPYC, Intel Xeon).", "PBEsol single points without a core hole and with each, in VASP, from a semilocal warm-up, 3 runs (216 atoms): 960 to 1,837 s each on 16 vCPUs (AMD EPYC, Intel Xeon).", "PBEsol single point without a core hole, in VASP, from a semilocal warm-up (216 atoms): 450 s on 16 vCPUs (AMD EPYC)."]}